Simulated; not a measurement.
{"formula": "CaCr2S4", "space_group": "Imma", "property": "relaxed structure and formation energy", "method": {"name": "r²SCAN", "program": "dft", "known_error": "On compounds other than oxides and halides in our tests, it missed measured formation enthalpies by 0.06 eV per atom and volumes by 1.6% on average. Its competing phases and elements may have used any of our builds. Put on one zero, their energies agreed within 0.13 meV per atom in nine of ten, but about one magnetic run in fifty ended in another state."}, "notes": ["A learned potential took the relaxation's first steps, and DFT finished it. No distortion of lower symmetry was looked for, except any that an order of spins or orbitals brings, so the crystal may be unstable against one.", "The hull is built from a list of measured and predicted phases of these elements, in the same method. Most of those were relaxed by a learned potential and then loosely by DFT, which in a few left the potential's cell as it was.", "In our tests the cohesive energies of 22 transition metals missed by 0.4 eV per atom on average, and a compound carries its elements' errors in proportion.", "A label such as Cr1 counts that element's sites, in the structure's order.", "The formation energy is relative to fcc Ca, antiferromagnetic bcc Cr and orthorhombic S₈.", "The relaxed crystal is itself among the listed phases, one from the Materials Project.", "r²SCAN can choose the wrong magnetic order, or give one to a crystal that really has none."], "caution": "Some of these results are doubtful; see the notes after them.", "values": {"formation_energy_eV_per_atom": -1.398, "energy_above_hull_meV_per_atom": 51, "cohesive_energy_eV_per_atom": 4.38, "band_gap_eV": 1.12, "gap_is_direct": false, "least_direct_gap_eV": 1.25, "density_g_per_cm3": 3.31, "volume_Å3_per_atom": 19.54, "magnetic_order": "ferromagnetic", "kind_of_order_is_decided_in_this_method": true, "net_moment_μB_per_formula_unit": 6.0, "dimensions_of_bonding": 3, "is_polar": false, "nearest_neighbours_Å": {"Cr–S": 2.41, "Ca–S": 2.7}, "neighbours": {"Ca": "6 S (2 at 2.70 and 4 at 2.75 Å) [CaS₆ octahedron, angles 85 to 95°]", "Cr1": "6 S (2 at 2.41 and 4 at 2.45 Å) [CrS₆ octahedron, angles 82 to 98°]", "Cr2": "6 S (4 at 2.45 and 2 at 2.46 Å) [CrS₆ octahedron, angles 83 to 97°]", "S1": "3 Cr (1 at 2.41 and 2 at 2.45 Å) and 1 Ca at 2.70 Å", "S2": "3 Cr (2 at 2.45 and 1 at 2.46 Å) and 2 Ca at 2.75 Å"}, "shortest_distances_of_other_pairs_Å": {"Ca–Cr": 3.63, "Cr–Cr": 3.63, "Ca–Ca": 3.7}, "lowest_mixture_of_other_formulas": [{"formula": "Cr2S3", "space_group": "R-3", "share_of_atoms": 0.714, "formation_energy_eV_per_atom": -1.044, "structure_is_from": "the Materials Project"}, {"formula": "CaS", "space_group": "Fm-3m", "share_of_atoms": 0.286, "formation_energy_eV_per_atom": -2.461, "structure_is_from": "the Materials Project"}], "energy_above_that_mixture_meV_per_atom": 51}, "structure": {"cell": {"a": 7.258, "b": 7.403, "c": 10.183}, "sites": [["Ca", "4a", 0, 0, 0], ["Cr", "4b", 0, 0, 0.5], ["Cr", "4c", 0.25, 0.25, 0.25], ["S", "8h", 0, 0.0277, 0.2642], ["S", "8i", 0.2209, 0.25, 0.4905]], "relaxed_in": "r²SCAN", "before_relaxation": {"source": "a calculated one from the Alexandria database", "space_group": "Imma", "cell": {"a": 7.247, "b": 7.443, "c": 10.202}, "sites": [["Ca", "4a", 0, 0, 0], ["Cr", "4b", 0, 0, 0.5], ["Cr", "4c", 0.25, 0.25, 0.25], ["S", "8h", 0, 0.0296, 0.265], ["S", "8i", 0.2194, 0.25, 0.4893]]}}, "notes_on_the_results": {"notes": ["Through its 6 S, Ca shares edges with 2 Ca and 6 Cr, and corners with 6 Cr. Through its 6 S, Cr1 shares edges with 2 Ca and 6 Cr, and corners with 6 Ca. Through its 6 S, Cr2 shares edges with 4 Ca and 6 Cr.", "Learned potentials relaxed some other structures of this formula and put them higher, and DFT didn't calculate them. The nearest are in space groups Fd-3m and I4_1/amd, and are estimated to lie about 60 and 60 meV per atom higher.", "The gap depends on the magnetic order: on the k-points of the final runs in r²SCAN, an order with opposed spins at +12.1 meV per Cr has a gap about 0.4 eV wider than the given order's.", "The band gap runs from the top of the valence bands at a point near k = (0, 0, 0.5) in the majority spin to the bottom of the conduction bands at Γ in the other. The least direct gap within one spin lies at Γ. Here k is in the reciprocal axes of the conventional cell.", "Without a U, the gap in r²SCAN of a compound with moments on an open d shell can be several times too narrow."]}, "run_times": {"relaxation_and_ground_state": ["The learned potential PET-OMat, first guess at the structure, which DFT may not use (14 atoms): 9 s on 4 vCPUs (Intel Xeon).", "r²SCAN single point, 13 runs: from 8 s (14 atoms, 45 k-points, light settings) to 24 s (28 atoms, 24 k-points, spin-polarised, light settings) on 4 vCPUs (AMD EPYC), summing to 3.2 min.", "r²SCAN single point, 7 runs (spin-polarised): from 7 s (14 atoms, 45 k-points, light settings) to 32 s (28 atoms, 96 k-points) on 16 vCPUs (AMD EPYC), summing to 99 s.", "r²SCAN relaxation, 2 runs (spin-polarised, 5 steps): 12 s (14 atoms, 4×4×4 k-mesh) and 17 s (28 atoms, 24 k-points) on 16 vCPUs (AMD EPYC).", "r²SCAN single point with band energies, 2 runs (14 atoms, 192 k-points, spin-polarised): 16 s (bands at 18 k-points) and 22 s (bands at 56 k-points) on 16 vCPUs (AMD EPYC).", "Together these used 58 vCPU-minutes."]}}